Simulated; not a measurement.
{"material": "amorphous SiO₂/largely crystalline HfO₂ with an oxide layer of 75% Lu and 25% Ca", "family": "dipole layers between amorphous silica and largely crystalline hafnia", "design": {"dopant": "Ca", "codopant": "Lu", "share": 75}, "added_cations_1e14_per_cm2": {"Ca": 1.81, "Lu": 5.44}, "method": "Learned potentials made this structure. NEP89 quenched the two films, and PET-MAD relaxed them, and then, with every mass set to 25 u, melted the middle of the stack at 5000 K, held it at 3200 K for 4.5 ps, cooled it to 1400 K in 9 ps and then to 100 K, and relaxed it. r²SCAN at 500 eV (PAW, Γ point, dipole correction) then relaxed it for up to 12 steps, towards 0.12 eV/Å. Atoms tagged 0 stayed where the potentials put them, and those tagged 2 moved as one body. The undoped stacks' and crystalline oxides' values were calculated beforehand in the DFT code, with the same PAW files. A threshold shift is the vacuum step of a blank, which is the same stack with a layer of HfO₂, less this stack's.", "check_against_measurements": "This method missed its check: for six elements, differences between mean shifts were 0.32 V off, where 0.25 was allowed and predicting no change gives 0.44. That supports a large change's direction, and not its size. The other quantities are unchecked. No measured shift was compared for Ca. No measured shift was compared for Lu.", "limits": "There is no silicon channel, gate metal or fixed charge, and the layer was put at the interface by hand. The potentials have no explicit long-range electrostatics. PET-MAD's energies favour large dipoles more than r²SCAN's do, so it probably exaggerates differences between layers. The slab's free faces can set its gap. The melt's height is fixed by an assumed volume for each oxide, which the added thickness mostly repeats.", "note": "This is one small glass. Its step scatters from glass to glass by 0.6 to 1.2 V, depending on the layer, so only the mean of many is a prediction. A state's shares are as the DFT code divides it among the atoms, and another division would give other shares.", "zero_of_the_shifts": "The blank only adds HfO₂ to HfO₂, which should shift nothing, yet its vacuum step lies 0.26 ± 0.05 V from that of the stack with no layer, for an unknown cause. So the zero of these shifts is unsure by about that much, and those from the blank were mostly more negative than the measured ones.", "threshold_shift_of_all_cells_V": {"mean": -0.442, "standard_error": 0.078, "cells": 128, "mean_from_the_stack_with_no_layer": -0.178}, "r2SCAN": {"vacuum_step_hafnia_less_silica_eV": -0.643, "slab_gap_eV": 3.876, "highest_filled_state_shares": {"O": 0.95, "Si": 0.02, "Hf": 0.02, "Ca": 0.0, "Lu": 0.01}, "lowest_empty_state_shares": {"O": 0.61, "Si": 0.33, "Hf": 0.0, "Ca": 0.03, "Lu": 0.03}, "threshold_shift_V": -0.818, "largest_force_left_eV_per_angstrom": 0.118, "dopants": {"Ca": {"effective_coordination_number": 3.35, "oxygen_bond_angstrom": 2.3, "share_of_its_oxygens_on_Si": 1.0, "share_of_its_oxygens_on_Hf": 0.0}, "Lu": {"effective_coordination_number": 5.13, "oxygen_bond_angstrom": 2.222, "share_of_its_oxygens_on_Si": 0.54, "share_of_its_oxygens_on_Hf": 0.5}}, "Si_O_Si_bridges": 38, "oxygens_on_one_Si": 19, "O_O_bonds": 0}, "structure_from_the_learned_potentials": {"cell_angstrom": [10.5, 10.5, 29.0], "elements": "O Si O O O O O O O O O O O Si Si Si O O Si Si O O O O Si Si O Si Si O Si O Si O O O O Si O Si Si O O O Si O O O O O Si O O O O O O O Si O Si O Si O O Si Si Si Si O O O Hf O O Hf Hf O O O O O O O O O O O O Hf O O O Hf O Hf O O O O O O Hf O Hf O O Hf Hf Hf O O Hf O O O Hf Hf O O O O Hf O Hf Hf O Hf O Hf O Hf O O Hf Hf O O O Hf O O O Hf O O O Ca Lu Ca Lu Lu O Lu O O O O O O Lu Lu O", "tags": "0110011100010000110011011111000110010011100000101001011000011110001100111112112222211121222111121121222111221121222211221121212211222112221112121111111111111111111", "positions_angstrom": [[9.02, 7.674, 6.084], [8.94, 4.97, 16.732], [5.05, 0.69, 11.884], [6.569, 7.898, 8.694], [5.704, 0.952, 7.736], [2.424, 1.062, 12.566], [6.877, 8.259, 12.56], [2.618, 1.516, 9.972], [7.184, 9.766, 6.146], [5.627, 4.313, 5.518], [6.888, 3.154, 7.402], [2.354, 4.523, 14.038], [9.786, 10.264, 6.044], [10.114, 6.482, 6.422], [3.222, 9.884, 6.364], [6.782, 3.162, 5.774], [8.919, 3.745, 17.962], [5.592, 3.696, 18.136], [4.653, 4.762, 6.784], [9.652, 3.538, 6.058], [6.15, 6.41, 10.602], [1.151, 7.003, 10.863], [3.261, 10.345, 7.916], [5.768, 2.355, 9.833], [7.427, 7.124, 11.538], [1.691, 7.805, 9.678], [1.824, 9.395, 9.74], [10.063, 8.946, 14.876], [9.175, 4.836, 8.68], [6.327, 1.685, 5.284], [5.993, 0.391, 6.212], [0.254, 1.488, 11.117], [4.007, 1.156, 13.091], [0.166, 2.249, 5.917], [3.303, 5.57, 6.359], [8.698, 6.175, 17.84], [5.41, 5.811, 7.749], [2.508, 6.942, 6.776], [6.903, 10.289, 10.026], [6.305, 1.095, 10.87], [7.616, 8.958, 9.348], [2.224, 7.022, 8.368], [3.272, 8.268, 6.284], [9.987, 6.098, 8.014], [8.67, 9.215, 6.574], [1.891, 0.118, 5.743], [8.332, 8.092, 10.528], [4.352, 3.371, 7.62], [4.269, 2.747, 13.338], [10.084, 5.055, 5.612], [0.534, 0.724, 6.446], [9.774, 4.422, 10.076], [1.067, 7.062, 6.064], [6.86, 7.495, 16.491], [7.481, 1.82, 11.67], [8.748, 9.251, 8.196], [8.274, 3.358, 5.202], [9.363, 3.619, 7.642], [5.638, 2.512, 8.209], [4.377, 4.919, 12.07], [7.252, 9.002, 13.972], [8.606, 8.279, 14.533], [3.295, 4.053, 12.811], [4.597, 10.316, 5.644], [0.81, 0.624, 8.076], [6.348, 6.304, 8.949], [1.745, 1.943, 11.322], [5.473, 7.406, 15.674], [2.168, 0.381, 8.966], [7.698, 5.417, 8.944], [7.697, 0.07, 13.946], [3.747, 3.157, 16.404], [0.302, 7.27, 17.647], [9.102, 8.619, 18.206], [7.254, 8.875, 20.11], [1.977, 0.76, 23.365], [2.02, 10.065, 19.589], [5.821, 8.815, 14.764], [3.726, 7.159, 23.796], [3.726, 9.966, 23.737], [7.225, 9.968, 23.745], [7.228, 1.909, 23.795], [3.727, 4.716, 23.742], [7.24, 0.831, 19.816], [7.289, 3.584, 20.078], [3.776, 3.592, 20.057], [8.967, 4.763, 21.789], [5.197, 5.935, 15.131], [8.976, 7.484, 21.981], [8.976, 0.762, 23.367], [5.475, 10.011, 21.784], [5.433, 9.002, 18.217], [3.609, 6.101, 19.938], [5.444, 10.304, 19.735], [0.235, 9.006, 20.238], [1.977, 6.011, 23.369], [3.804, 0.412, 14.506], [0.22, 6.096, 19.484], [8.966, 10.012, 21.783], [0.377, 7.842, 15.731], [7.225, 4.718, 23.75], [5.476, 4.762, 21.788], [5.478, 0.761, 23.369], [5.418, 1.086, 18.03], [5.454, 5.007, 19.709], [3.712, 8.799, 20.092], [3.727, 1.907, 23.795], [0.228, 3.347, 22.269], [0.085, 2.394, 18.247], [1.951, 4.954, 19.636], [1.974, 4.758, 21.787], [0.42, 0.836, 19.407], [3.729, 8.596, 22.266], [1.978, 2.232, 21.978], [5.477, 7.484, 21.984], [1.974, 10.007, 21.782], [3.691, 7.502, 18.408], [8.945, 5.018, 19.733], [0.225, 9.966, 23.735], [0.228, 7.159, 23.795], [3.656, 0.875, 19.919], [0.082, 3.59, 20.081], [0.227, 8.596, 22.265], [1.836, 8.531, 18.219], [7.227, 3.352, 22.272], [9.079, 10.084, 19.59], [7.228, 7.16, 23.798], [3.728, 3.348, 22.269], [2.219, 6.031, 17.735], [7.15, 2.242, 18.366], [0.229, 1.907, 23.794], [8.976, 6.013, 23.372], [5.479, 2.234, 21.983], [2.827, 0.556, 17.529], [7.179, 7.608, 18.425], [5.478, 6.012, 23.373], [8.977, 2.236, 21.981], [0.226, 4.717, 23.74], [0.535, 2.388, 16.272], [3.744, 2.318, 18.311], [5.41, 6.379, 18.238], [1.977, 7.481, 21.98], [4.085, 8.023, 16.363], [7.226, 8.601, 22.269], [7.258, 6.143, 19.94], [10.092, 10.291, 15.832], [1.902, 3.408, 18.276], [0.014, 5.296, 11.831], [5.696, 4.039, 15.955], [6.455, 4.263, 11.698], [1.177, 0.875, 14.727], [9.275, 0.704, 12.364], [6.916, 2.215, 16.288], [1.961, 4.34, 16.103], [8.89, 1.162, 17.917], [9.991, 1.87, 13.876], [7.862, 4.613, 15.665], [0.194, 9.666, 13.537], [2.104, 3.48, 11.718], [10.497, 5.279, 16.45], [4.498, 10.202, 16.418], [8.702, 1.403, 15.543], [8.167, 5.864, 12.151]]}, "structure_after_r2SCAN": {"cell_angstrom": [10.5, 10.5, 29.0], "elements": "O Si O O O O O O O O O O O Si Si Si O O Si Si O O O O Si Si O Si Si O Si O Si O O O O Si O Si Si O O O Si O O O O O Si O O O O O O O Si O Si O Si O O Si Si Si Si O O O Hf O O Hf Hf O O O O O O O O O O O O Hf O O O Hf O Hf O O O O O O Hf O Hf O O Hf Hf Hf O O Hf O O O Hf Hf O O O O Hf O Hf Hf O Hf O Hf O Hf O O Hf Hf O O O Hf O O O Hf O O O Ca Lu Ca Lu Lu O Lu O O O O O O Lu Lu O", "tags": "0110011100010000110011011111000110010011100000101001011000011110001100111112112222211121222111121121222111221121222211221121212211222112221112121111111111111111111", "positions_angstrom": [[9.02, 7.674, 6.084], [8.884, 4.625, 16.488], [5.053, 0.642, 11.793], [6.569, 7.898, 8.694], [5.704, 0.952, 7.736], [2.415, 1.013, 12.479], [6.808, 8.196, 12.431], [2.664, 1.535, 9.926], [7.184, 9.766, 6.146], [5.627, 4.313, 5.518], [6.888, 3.154, 7.402], [2.357, 4.488, 13.936], [9.786, 10.264, 6.044], [10.114, 6.482, 6.422], [3.222, 9.884, 6.364], [6.782, 3.162, 5.774], [8.88, 3.396, 17.695], [5.522, 3.328, 17.896], [4.653, 4.762, 6.784], [9.652, 3.538, 6.058], [6.142, 6.37, 10.585], [1.138, 6.999, 10.847], [3.261, 10.345, 7.916], [5.79, 2.345, 9.824], [7.436, 7.06, 11.472], [1.698, 7.807, 9.679], [1.838, 9.395, 9.739], [10.028, 8.739, 14.705], [9.175, 4.836, 8.68], [6.327, 1.685, 5.284], [5.993, 0.391, 6.212], [0.276, 1.355, 10.962], [4.003, 1.089, 12.985], [0.166, 2.249, 5.917], [3.303, 5.57, 6.359], [8.592, 5.802, 17.604], [5.41, 5.811, 7.749], [2.508, 6.942, 6.776], [6.966, 10.28, 10.026], [6.331, 1.088, 10.842], [7.636, 8.935, 9.347], [2.224, 7.022, 8.368], [3.272, 8.268, 6.284], [9.987, 6.098, 8.014], [8.67, 9.215, 6.574], [1.891, 0.118, 5.743], [8.366, 8.036, 10.492], [4.352, 3.371, 7.62], [4.262, 2.688, 13.263], [10.084, 5.055, 5.612], [0.534, 0.724, 6.446], [9.787, 4.399, 10.06], [1.067, 7.062, 6.064], [6.83, 7.106, 16.231], [7.494, 1.8, 11.668], [8.748, 9.251, 8.196], [8.274, 3.358, 5.202], [9.363, 3.619, 7.642], [5.638, 2.512, 8.209], [4.323, 4.829, 11.893], [7.222, 8.874, 13.851], [8.556, 8.108, 14.378], [3.272, 3.998, 12.707], [4.597, 10.316, 5.644], [0.81, 0.624, 8.076], [6.348, 6.304, 8.949], [1.725, 1.897, 11.248], [5.456, 7.078, 15.402], [2.168, 0.381, 8.966], [7.698, 5.417, 8.944], [7.683, -0.073, 13.811], [3.663, 2.836, 16.178], [0.21, 6.952, 17.42], [9.026, 8.258, 17.943], [7.187, 8.498, 19.852], [1.909, 0.372, 23.106], [1.949, 9.68, 19.338], [5.805, 8.612, 14.651], [3.658, 6.771, 23.538], [3.658, 9.578, 23.479], [7.157, 9.58, 23.487], [7.16, 1.521, 23.537], [3.659, 4.329, 23.484], [7.157, 0.455, 19.579], [7.236, 3.207, 19.818], [3.724, 3.217, 19.812], [8.899, 4.375, 21.53], [5.259, 5.624, 14.765], [8.907, 7.097, 21.723], [8.908, 0.375, 23.109], [5.407, 9.623, 21.525], [5.38, 8.623, 17.955], [3.548, 5.738, 19.69], [5.371, 9.916, 19.487], [0.158, 8.603, 19.964], [1.909, 5.623, 23.111], [3.822, 0.256, 14.343], [0.146, 5.719, 19.224], [8.898, 9.624, 21.525], [0.325, 7.601, 15.527], [7.156, 4.331, 23.492], [5.408, 4.375, 21.53], [5.41, 0.374, 23.11], [5.339, 0.715, 17.797], [5.383, 4.638, 19.459], [3.658, 8.42, 19.824], [3.658, 1.519, 23.537], [0.159, 2.96, 22.011], [0.029, 2.04, 18.068], [1.889, 4.609, 19.407], [1.906, 4.371, 21.528], [0.358, 0.451, 19.176], [3.66, 8.209, 22.008], [1.909, 1.844, 21.719], [5.409, 7.096, 21.725], [1.906, 9.62, 21.524], [3.631, 7.122, 18.137], [8.861, 4.657, 19.488], [0.156, 9.579, 23.476], [0.159, 6.771, 23.537], [3.57, 0.494, 19.648], [-0.006, 3.213, 19.836], [0.159, 8.208, 22.007], [1.79, 8.165, 17.959], [7.159, 2.964, 22.014], [9.008, 9.714, 19.339], [7.16, 6.773, 23.539], [3.659, 2.96, 22.01], [2.165, 5.665, 17.496], [7.066, 1.869, 18.141], [0.16, 1.52, 23.536], [8.907, 5.625, 23.114], [5.411, 1.847, 21.725], [2.736, 0.216, 17.226], [7.094, 7.231, 18.173], [5.41, 5.624, 23.115], [8.909, 1.848, 21.723], [0.157, 4.329, 23.482], [0.476, 2.135, 16.086], [3.669, 1.962, 18.069], [5.341, 5.989, 17.966], [1.908, 7.094, 21.721], [4.046, 7.633, 16.09], [7.158, 8.214, 22.011], [7.172, 5.775, 19.7], [10.063, 10.073, 15.664], [1.843, 3.05, 18.083], [0.008, 5.288, 11.811], [5.619, 3.689, 15.711], [6.431, 4.24, 11.792], [1.195, 0.628, 14.618], [9.287, 0.537, 12.196], [6.816, 1.874, 16.063], [1.874, 4.04, 15.939], [8.824, 0.834, 17.712], [10.033, 1.655, 13.703], [7.86, 4.197, 15.382], [0.171, 9.451, 13.365], [2.04, 3.426, 11.67], [10.421, 5.023, 16.205], [4.471, 9.862, 16.189], [8.706, 1.251, 15.367], [8.174, 5.82, 12.114]]}, "run_times": ["melt and quench of 2 cells with the learned potential PET-MAD, 64 runs (163 atoms): 2,431 to 6,362 s each on 4 vCPUs (AMD EPYC, Intel Xeon).", "r²SCAN relaxation, 128 runs (163 atoms): 152 to 1,458 s each on 16 vCPUs (AMD EPYC, Intel Xeon).", "HSE06 single point, 4 runs (163 atoms): 861 to 1,273 s each on 16 vCPUs (AMD EPYC, Intel Xeon)."]}